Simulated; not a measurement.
{"material": "amorphous SiO₂/largely crystalline HfO₂ with an oxide layer of 75% Zr and 25% Pr", "family": "dipole layers between amorphous silica and largely crystalline hafnia", "design": {"dopant": "Pr", "codopant": "Zr", "share": 75}, "added_cations_1e14_per_cm2": {"Pr": 1.81, "Zr": 5.44}, "method": "Learned potentials made this structure. NEP89 quenched the two films, and PET-MAD relaxed them, and then, with every mass set to 25 u, melted the middle of the stack at 5000 K, held it at 3200 K for 4.5 ps, cooled it to 1400 K in 9 ps and then to 100 K, and relaxed it. r²SCAN in our DFT code at 500 eV (PAW, Γ point, dipole correction) then relaxed it for up to 12 steps, towards 0.12 eV/Å. Atoms tagged 0 stayed where the potentials put them, and those tagged 2 moved as one body. The undoped stacks' and crystalline oxides' values were calculated beforehand in our DFT code, with the same PAW files. A threshold shift is the vacuum step of a blank, which is the same stack with a layer of HfO₂, less this stack's. The learned potential is poor for open 4f shells, so it melted La in place of Pr, and only the DFT relaxation tells the two apart. There Pr is trivalent, with its 4f electrons held in the core, so their levels are left out of the gap.", "check_against_measurements": "This method missed its check: for six elements, differences between mean shifts were 0.32 V off, where 0.25 was allowed and predicting no change gives 0.44. That supports a large change's direction, and not its size. The other quantities are unchecked. No measured shift was compared for Pr. No measured shift was compared for Zr.", "limits": "There is no silicon channel, gate metal or fixed charge, and the layer was put at the interface by hand. The potentials have no explicit long-range electrostatics. PET-MAD's energies favour large dipoles more than r²SCAN's do, so it probably exaggerates differences between layers. The slab's free faces can set its gap. The melt's height is fixed by an assumed volume for each oxide, which the added thickness mostly repeats.", "note": "This is one small glass. Its step scatters from glass to glass by 0.6 to 1.2 V, depending on the layer, so only the mean of many is a prediction. A state's shares are as our DFT code divides it among the atoms, and another division would give other shares.", "caution": "Some of these results are doubtful; see the notes after them.", "zero_of_the_shifts": "The blank only adds HfO₂ to HfO₂, which should shift nothing, yet its vacuum step lies 0.26 ± 0.05 V from that of the stack with no layer, for an unknown cause. So the zero of these shifts is unsure by about that much, and those from the blank were mostly more negative than the measured ones.", "threshold_shift_of_all_cells_V": {"mean": -0.261, "standard_error": 0.068, "cells": 128, "mean_from_the_stack_with_no_layer": 0.004}, "r2SCAN": {"vacuum_step_hafnia_less_silica_eV": -2.31, "slab_gap_eV": 3.449, "highest_filled_state_shares": {"O": 0.92, "Si": 0.01, "Hf": 0.01, "Zr": 0.0, "Pr": 0.06}, "lowest_empty_state_shares": {"O": 0.4, "Si": 0.0, "Hf": 0.6, "Zr": 0.0, "Pr": 0.0}, "threshold_shift_V": 0.785, "largest_force_left_eV_per_angstrom": 0.115, "dopants": {"Pr": {"effective_coordination_number": 4.32, "oxygen_bond_angstrom": 2.348, "share_of_its_oxygens_on_Si": 0.27, "share_of_its_oxygens_on_Hf": 0.36}, "Zr": {"effective_coordination_number": 4.84, "oxygen_bond_angstrom": 2.051, "share_of_its_oxygens_on_Si": 0.4, "share_of_its_oxygens_on_Hf": 0.48}}, "Si_O_Si_bridges": 43, "oxygens_on_one_Si": 10, "O_O_bonds": 0}, "structure_from_the_learned_potentials": {"cell_angstrom": [10.5, 10.5, 29.0], "elements": "O Si Si O O O Si O O O O Si O Si Si O Si Si O O O Si Si O O O O O O O O O Si O O O Si Si O O O Si O O O O Si O Si O Si O O O O Si O O Si Si O O Si Si O O Si O Si O O O Hf O O Hf O O Hf O O O Hf Hf Hf O O Hf O O Hf O O Hf O O O Hf O O O O O O Hf Hf O O O O O O O O O O O Hf Hf O O O O O O Hf Hf O O Hf O O Hf Hf Hf O O O O Hf O Hf Hf Hf O Zr Zr O Pr O Zr Pr O O Zr Zr O O O O O O O Zr O O O", "tags": "11011110011110101111101110110111100101000000001100000110011111001001000012212211222112212211122211111112211121121222122111212212221122222111122111111111111111111111111", "positions_angstrom": [[1.62, 2.804, 9.636], [1.708, 8.017, 9.26], [0.545, 3.571, 8.682], [0.545, 2.736, 12.016], [10.35, 4.701, 9.77], [8.351, 2.827, 11.589], [4.522, 3.531, 12.552], [4.433, 6.752, 5.095], [5.133, 9.379, 5.591], [9.005, 9.331, 10.336], [4.854, 5.474, 9.337], [0.468, 5.822, 10.887], [9.315, 0.822, 12.788], [8.955, 9.348, 6.732], [3.896, 9.24, 10.965], [5.259, 4.156, 5.151], [10.24, 10.366, 13.748], [7.878, 8.153, 10.264], [1.15, 10.411, 12.963], [4.904, 10.34, 10.293], [7.122, 5.203, 12.119], [8.358, 6.497, 7.985], [2.504, 9.738, 13.586], [5.816, 2.949, 11.696], [4.914, 2.942, 14.042], [4.256, 7.725, 7.532], [8.55, 6.821, 9.569], [9.665, 8.864, 13.9], [6.817, 6.023, 7.909], [4.434, 5.109, 12.603], [7.261, 7.859, 11.679], [10.438, 6.224, 12.406], [6.071, 10.258, 9.183], [9.848, 2.943, 7.708], [9.446, 10.3, 7.946], [2.061, 8.204, 13.97], [4.066, 5.213, 5.529], [1.832, 3.338, 11.197], [5.896, 3.523, 7.561], [5.955, 1.586, 5.636], [10.474, 4.151, 5.418], [6.244, 3.152, 6.015], [1.408, 8.662, 7.769], [2.59, 8.597, 5.528], [10.284, 9.016, 5.806], [8.441, 7.936, 7.305], [7.141, 3.863, 11.292], [9.858, 1.271, 10.172], [6.064, 0.06, 6.249], [7.864, 3.404, 5.829], [1.165, 8.214, 6.236], [2.559, 4.74, 5.081], [1.379, 4.453, 7.585], [7.372, 0.724, 9.466], [3.642, 9.837, 12.462], [1.242, 4.994, 6.033], [0.971, 6.608, 6.064], [2.524, 6.633, 9.059], [9.699, 1.952, 11.639], [8.921, 0.175, 9.438], [6.712, 8.758, 9.238], [7.124, 4.095, 9.702], [9.262, 3.897, 6.493], [3.867, 6.323, 8.322], [2.512, 9.153, 10.087], [5.434, 0.229, 7.749], [4.122, 8.143, 5.934], [0.571, 7.319, 10.191], [6.134, 4.733, 8.623], [9.126, 5.378, 7.135], [7.634, 10.082, 6.092], [3.843, 5.244, 7.128], [5.458, 10.368, 19.84], [5.472, 7.681, 22.102], [5.471, 10.404, 21.908], [8.831, 10.312, 19.737], [8.972, 7.68, 22.1], [7.224, 5.194, 23.863], [1.836, 4.834, 19.85], [8.415, 0.51, 17.873], [8.974, 10.404, 21.909], [0.221, 2.753, 23.913], [8.972, 3.901, 23.49], [9.031, 4.639, 19.761], [7.181, 2.311, 18.283], [3.721, 5.195, 23.863], [8.97, 2.43, 22.1], [5.521, 7.009, 15.971], [3.721, 8.003, 23.915], [7.222, 2.753, 23.919], [0.18, 7.27, 18.092], [8.886, 3.36, 18.093], [9.266, 8.606, 18.752], [8.973, 9.15, 23.492], [0.222, 8.002, 23.915], [0.223, 10.445, 23.866], [2.872, 0.156, 14.866], [3.712, 2.427, 18.533], [3.985, 5.393, 15.979], [10.211, 8.004, 16.285], [6.98, 9.062, 19.717], [3.902, 9.122, 19.691], [0.277, 6.323, 20.124], [0.221, 5.195, 23.863], [1.973, 3.9, 23.49], [7.446, 7.409, 18.661], [3.668, 6.305, 20.219], [7.263, 1.096, 20.214], [7.222, 10.443, 23.866], [2.242, 0.877, 18.014], [0.69, 5.688, 15.453], [8.974, 5.154, 21.906], [3.642, 1.102, 20.254], [1.973, 10.403, 21.908], [5.473, 5.155, 21.907], [5.473, 2.43, 22.103], [10.45, 0.363, 15.327], [5.473, 3.901, 23.49], [7.222, 6.566, 22.39], [5.358, 3.685, 18.069], [5.53, 6.551, 18.371], [0.188, 0.54, 20.126], [1.973, 2.429, 22.101], [6.867, 2.482, 16.28], [3.722, 2.754, 23.916], [3.722, 1.314, 22.391], [5.457, 4.968, 19.783], [7.223, 8.002, 23.917], [1.971, 5.154, 21.907], [1.972, 9.15, 23.491], [1.612, 8.609, 18.74], [4.098, 8.133, 16.811], [0.221, 6.565, 22.389], [5.473, 9.151, 23.492], [0.221, 1.314, 22.39], [1.972, 7.681, 22.099], [3.722, 10.444, 23.867], [7.207, 8.098, 16.756], [0.227, 3.731, 20.177], [2.036, 10.312, 19.73], [8.98, 6.041, 18.178], [7.221, 1.315, 22.392], [3.722, 6.566, 22.389], [3.483, 7.536, 18.533], [3.485, 2.685, 16.398], [0.371, 7.226, 14.13], [2.154, 4.578, 16.377], [7.131, 3.739, 19.876], [9.009, 4.185, 15.832], [1.954, 6.125, 17.998], [8.713, 9.571, 16.287], [7.02, 1.554, 13.745], [8.435, 3.084, 14.191], [7.584, 10.289, 15.004], [5.707, 6.708, 12.322], [5.345, 3.756, 15.884], [2.041, 3.644, 18.189], [4.494, 7.771, 11.102], [6.67, 5.278, 15.881], [0.963, 3.05, 15.653], [5.556, 7.466, 14.122], [7.26, 6.231, 20.293], [3.188, 2.828, 11.913], [1.808, 1.322, 16.049], [1.829, 4.959, 11.252], [5.371, 1.093, 18.303], [3.75, 3.787, 20.053]]}, "structure_after_r2SCAN": {"cell_angstrom": [10.5, 10.5, 29.0], "elements": "O Si Si O O O Si O O O O Si O Si Si O Si Si O O O Si Si O O O O O O O O O Si O O O Si Si O O O Si O O O O Si O Si O Si O O O O Si O O Si Si O O Si Si O O Si O Si O O O Hf O O Hf O O Hf O O O Hf Hf Hf O O Hf O O Hf O O Hf O O O Hf O O O O O O Hf Hf O O O O O O O O O O O Hf Hf O O O O O O Hf Hf O O Hf O O Hf Hf Hf O O O O Hf O Hf Hf Hf O Zr Zr O Pr O Zr Pr O O Zr Zr O O O O O O O Zr O O O", "tags": "11011110011110101111101110110111100101000000001100000110011111001001000012212211222112212211122211111112211121121222122111212212221122222111122111111111111111111111111", "positions_angstrom": [[1.569, 2.741, 9.609], [1.677, 7.985, 9.249], [0.545, 3.571, 8.682], [0.551, 2.587, 12.04], [10.314, 4.666, 9.732], [8.428, 2.851, 11.492], [4.488, 3.385, 12.408], [4.433, 6.752, 5.095], [5.133, 9.379, 5.591], [8.954, 9.275, 10.335], [4.857, 5.478, 9.344], [0.42, 5.748, 10.844], [9.146, 0.715, 12.709], [8.955, 9.348, 6.732], [3.827, 9.183, 10.94], [5.259, 4.156, 5.151], [10.006, 10.141, 13.603], [7.818, 8.111, 10.252], [0.954, 10.226, 12.888], [4.873, 10.286, 10.317], [7.078, 5.148, 12.128], [8.358, 6.497, 7.985], [2.283, 9.497, 13.51], [5.857, 2.847, 11.644], [4.733, 2.684, 13.877], [4.256, 7.725, 7.532], [8.531, 6.795, 9.575], [9.44, 8.636, 13.646], [6.817, 6.023, 7.909], [4.388, 4.957, 12.5], [7.156, 7.816, 11.654], [10.254, 6.044, 12.315], [6.038, 10.224, 9.183], [9.848, 2.943, 7.708], [9.446, 10.3, 7.946], [1.808, 7.956, 13.828], [4.066, 5.213, 5.529], [1.779, 3.24, 11.164], [5.896, 3.523, 7.561], [5.955, 1.586, 5.636], [10.474, 4.151, 5.418], [6.244, 3.152, 6.015], [1.408, 8.662, 7.769], [2.59, 8.597, 5.528], [10.284, 9.016, 5.806], [8.441, 7.936, 7.305], [7.168, 3.818, 11.283], [9.866, 1.179, 10.175], [6.064, 0.06, 6.249], [7.864, 3.404, 5.829], [1.165, 8.214, 6.236], [2.559, 4.74, 5.081], [1.379, 4.453, 7.585], [7.348, 0.674, 9.489], [3.488, 9.684, 12.46], [1.242, 4.994, 6.033], [0.971, 6.608, 6.064], [2.51, 6.612, 9.043], [9.669, 1.867, 11.626], [8.9, 0.122, 9.438], [6.67, 8.723, 9.212], [7.114, 4.101, 9.705], [9.262, 3.897, 6.493], [3.867, 6.323, 8.322], [2.452, 9.143, 10.068], [5.434, 0.229, 7.749], [4.122, 8.143, 5.934], [0.562, 7.263, 10.202], [6.134, 4.733, 8.623], [9.126, 5.378, 7.135], [7.634, 10.082, 6.092], [3.843, 5.244, 7.128], [5.03, 10.012, 19.66], [5.032, 7.293, 21.924], [5.03, 10.016, 21.731], [8.402, 9.935, 19.568], [8.531, 7.292, 21.923], [6.783, 4.806, 23.686], [1.416, 4.478, 19.671], [8.0, 0.167, 17.72], [8.534, 10.016, 21.731], [-0.219, 2.366, 23.736], [8.531, 3.514, 23.312], [8.615, 4.294, 19.59], [6.774, 1.963, 18.117], [3.28, 4.807, 23.686], [8.529, 2.042, 21.923], [5.133, 6.716, 15.805], [3.28, 7.615, 23.738], [6.781, 2.365, 23.741], [-0.23, 6.919, 17.884], [8.486, 3.011, 17.95], [8.864, 8.222, 18.628], [8.533, 8.763, 23.314], [-0.218, 7.615, 23.737], [-0.218, 10.057, 23.688], [2.582, -0.165, 14.861], [3.31, 2.083, 18.368], [3.599, 5.075, 15.777], [9.803, 7.751, 16.112], [6.546, 8.703, 19.523], [3.472, 8.776, 19.508], [-0.168, 5.951, 19.937], [-0.22, 4.807, 23.686], [1.532, 3.513, 23.312], [7.035, 7.056, 18.481], [3.241, 5.944, 20.052], [6.83, 0.725, 20.048], [6.781, 10.056, 23.688], [1.825, 0.553, 17.862], [0.268, 5.442, 15.405], [8.533, 4.766, 21.728], [3.22, 0.745, 20.081], [1.532, 10.015, 21.731], [5.032, 4.767, 21.73], [5.032, 2.042, 21.925], [10.127, 0.063, 15.212], [5.032, 3.513, 23.313], [6.781, 6.178, 22.212], [4.952, 3.348, 17.915], [5.109, 6.211, 18.207], [-0.245, 0.163, 19.96], [1.532, 2.041, 21.923], [6.498, 2.169, 16.125], [3.282, 2.366, 23.738], [3.281, 0.926, 22.214], [5.04, 4.616, 19.606], [6.782, 7.614, 23.74], [1.53, 4.766, 21.729], [1.532, 8.762, 23.313], [1.183, 8.254, 18.569], [3.681, 7.8, 16.651], [-0.22, 6.177, 22.211], [5.032, 8.763, 23.314], [-0.22, 0.927, 22.213], [1.531, 7.293, 21.921], [3.281, 10.057, 23.689], [6.798, 7.803, 16.607], [-0.193, 3.378, 20.005], [1.609, 9.958, 19.541], [8.567, 5.689, 17.976], [6.78, 0.927, 22.214], [3.281, 6.178, 22.212], [3.069, 7.191, 18.361], [3.111, 2.381, 16.226], [0.091, 7.015, 14.025], [1.761, 4.274, 16.215], [6.712, 3.377, 19.72], [8.632, 3.965, 15.771], [1.551, 5.778, 17.847], [8.312, 9.283, 16.127], [6.779, 1.313, 13.577], [8.134, 2.868, 14.063], [7.284, 9.969, 14.774], [5.608, 6.606, 12.207], [4.984, 3.461, 15.744], [1.638, 3.298, 18.017], [4.42, 7.707, 11.008], [6.3, 4.995, 15.768], [0.558, 2.779, 15.53], [5.304, 7.309, 14.009], [6.842, 5.867, 20.114], [3.183, 2.696, 11.734], [1.431, 1.034, 15.914], [1.757, 4.862, 11.269], [4.96, 0.75, 18.133], [3.332, 3.426, 19.892]]}, "notes_on_the_results": {"known_limit": "Where our DFT code holds a lanthanide's 4f shell in the core, it uses pslibrary's PAW files with an added f projector. That projector was set by agreement with VASP, so a repeat in VASP isn't wholly independent. "}, "run_times": ["melt and quench of 2 cells with the learned potential PET-MAD, 64 runs (167 atoms): 2,138 to 7,939 s each on 4 vCPUs (AMD EPYC, Intel Xeon).", "r²SCAN relaxation in our DFT code, 128 runs (167 atoms): 136 to 1,283 s each on 16 vCPUs (AMD EPYC, Intel Xeon).", "HSE06 single point in our DFT code, 4 runs (167 atoms): 531 to 1,352 s each on 16 vCPUs (AMD EPYC, Intel Xeon)."]}